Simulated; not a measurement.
{"formula": "LaMnInTe3", "space_group": "Pnma", "property": "band gap", "method": {"name": "HSE06, without phonons or spin–orbit coupling, but for the values that name the coupling", "program": "dft", "known_error": "In our tests on eight chalcogenides of divalent manganese, HSE06 missed the measured gap by 0.3 eV on average, and was about 1 eV too narrow in the one oxide."}, "notes": ["Whether the gap is direct is judged in the zone of the magnetic cell, which is twice as large as the crystal's primitive cell and folds its bands.", "That is with the moments along c, and is only an estimate, since a magnet's band edges may be other states in the two methods.", "The remaining notes are on the crystal's structure and ground state.", "r²SCAN+rVV10 can choose the wrong magnetic order, or give one to a crystal that really has none."], "structure": {"cell": {"a": 12.809, "b": 4.604, "c": 13.02}, "sites": [["La", "4c", 0.0136, 0.25, 0.1821], ["Mn", "4c", 0.26, 0.25, 0.8051], ["In", "4c", 0.1749, 0.25, 0.4994], ["Te", "4c", 0.1074, 0.25, 0.9453], ["Te", "4c", 0.2745, 0.25, 0.1966], ["Te", "4c", 0.4632, 0.25, 0.8587]], "relaxed_in": "r²SCAN+rVV10", "starting_structure": "a calculated one from the Open Quantum Materials Database"}, "values": {"band_gap_eV": 1.66, "gap_type": "indirect", "least_direct_gap_eV": 1.7, "band_gap_with_spin_orbit_eV": 1.62}, "ground_state": {"method": "r²SCAN+rVV10", "program": "dft", "energy_above_hull_meV_per_atom": 79, "band_gap_eV": 1.26, "band_gap_with_spin_orbit_eV": 1.22, "magnetic_order": "antiferromagnetic"}, "notes_on_the_results": {"notes": ["The gap with spin–orbit coupling is HSE06's, less the 0.04 eV that the coupling takes from the gap in r²SCAN+rVV10 on this structure."]}, "run_times": {"this_property": ["HSE06 single point with band energies (48 atoms, 4 k-points, bands at 3 k-points, spin-polarised): 3.2 min on 32 vCPUs (Intel Xeon).", "PBEsol+U single point (48 atoms, 2 k-points, spin-polarised): 29 s on 4 vCPUs (Intel Xeon).", "HSE06 single point (48 atoms, 4 k-points, spin-polarised): 58 s on 32 vCPUs (Intel Xeon).", "Together these used 2.3 vCPU-hours."]}}